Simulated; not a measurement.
{"stack_from_the_bottom_up": "Rh(111) | 4 atomic planes of Ta(110) | Rh(111)", "subject": "The electrical resistance and the adhesion of a thin crystalline layer between two conductors, as at the floor of a via in a chip's wiring.", "series": ["Conductors on both sides of 4 atomic planes of Ta(110) (what changes is the conductor, and with it the match of the lattices)", "Rh(111) | 4 atomic planes of Ta(110) | another conductor (what changes is that conductor, and with it the match of the lattices)", "Films of Ta(110) between two crystals of Rh(111) (what changes is the film's thickness)", "Liners between two crystals of Rh(111) (what changes is the liner, which is one sheet, a film of about 1 nm, or a few such films)"], "method": {"structure": "Plane-wave PAW r²SCAN in our DFT code, at 0 K, with a smooth cutoff centred on 450 eV and no spin–orbit coupling. The slab has 146 atoms and 69 Å², with vacuum beyond it and a dipole correction. Its crystals share one plane lattice, at which each bulk was relaxed along the normal. Each lead's outer planes keep that bulk's spacing, and the upper ones move as one block. The rest was relaxed with 12 k-points in the plane and 0.2 eV of Gaussian smearing, without spin.", "search": "The learned potentials PET-MAD-XS and PET-MAD proposed forms, in 360 relaxations and short anneals. Those varied each crystal's translation and twin, and the number of each lead's atoms at its face (by whole formula units), which come from or go to its bulk. 2 of 2 independent searches ended within 0.01 J/m² of PET-MAD's lowest. r²SCAN relaxed 3 forms, and the lowest that kept both leads' crystals whole is given. The faces, their terminations and orientation, and the repeat were chosen, and not searched. The interfaces were kept sharp, so mixing and reaction weren't tried.", "resistance": "Landauer transmission at zero bias between two semi-infinite perfect crystals, from plane-wave PAW DFT in our DFT code, in r²SCAN, PBEsol and LAK (the meta-GGA of Lebeda, Aschebrock and Kümmel), all on one structure. The junction's potential comes from a slab of 256 atoms, with about 15 Å or more of each crystal, k-points that span 38 Å or more, a Gaussian smearing of 0.1 eV and no search for lower electronic states. Each crystal's potential comes from a bulk run of its own. The plane waves fade out smoothly around 450 eV in r²SCAN, 360 eV in PBEsol and 570 eV in LAK. The conductance per area, G, is averaged over the electrons' energies at 300 K, with the atoms at rest, and is summed over 82 inequivalent k-points in r²SCAN, on a fixed mesh of 20×8. With G₁ and G₂ the perfect crystals' ballistic conductances, the specific resistance is 1/G − (1/G₁ + 1/G₂)/2, a formula that takes the arriving electrons' directions to be randomised. 1 fΩ m² is 10⁻¹⁵ Ω m².", "adhesion": "The work of adhesion parts two materials. A bare lead is left with a perfect, pure face, for which any atoms come from or go to its bulk, and a film stays on its other side. The stack has the same layers from both ends, so only its upper side was parted. Each half keeps the stack's plane lattice, and was shaken and relaxed by r²SCAN, with no search for reconstructions. The energies are single points with 24 k-points and 0.15 eV of smearing, extrapolated to none, each with a search for lower electronic states, which tries other magnetic orders in r²SCAN only. PBEsol and RPBE use r²SCAN's structures, scaled evenly to their own mean volume of the two leads."}, "checks_and_errors": {"resistance": "This method missed its lab check. On sharp joins of 27 pairs of elemental metals, the main method differed from the resistances measured in cold, mostly sputtered multilayers by a factor of 1.8 on average, with 16 too high, and several off by over threefold. A magnet counted by a quarter of the sum of its two spins' resistances. Without the 4 pairs that mix most in those samples the mean factor was 1.6. Where two pairs' measurements differ by over 75%, it ordered them rightly 83% of the time. Through a layer of h-BN it was many orders of magnitude under the one measurement, whose transferred sheet may not have been in clean contact. We found no usable measurement for a conducting liner, a residue or a compound's join. As a second code, SIESTA with TBtrans repeated 88 of our smaller junctions in PBEsol, on the same structures and by the same formula. Of those, 53 had a liner or residue, and 81 were drawn at random. It gave no result on 2 more. It hadn't finished 2 more. Our DFT code's whole resistance differed from SIESTA's by a median 1.9%, and by at most 17%.", "adhesion": "Works of adhesion missed our lab check, on 12 similar pairs, nearly all with Cu. Clean cells at 0 K differed from the measurements, most of which were made hot, by 99% of their size on average (10 too high).", "our_tests_of_these_stacks": "In 12 stacks, longer leads with refined k-points moved the resistance by under 4%, but by 9% through graphene. In eight, denser k-points moved the work by under 1%. Relaxing 4 Å more of each lead moved the work by up to 3%, and the resistance by up to 4% in six joins and by 5, 9 and 21% through three crystalline films. In 11 such stacks drawn at random, a search of twice the effort from another seed found a form over 0.01 J/m² lower once, by 0.08 J/m². The match matters more: Mo(001) | TiN(001) | Mo(001) had about three times the resistance and twice the adhesion with Mo[100] along TiN[110], atom for atom, as with their cube axes aligned, at 8:9 cells.", "limits": "The film has no vacancies or grain boundaries, and its atoms are at rest, so it lacks a real film's own resistivity, and its resistance needn't rise with its thickness. A real liner is often amorphous, off its formula or oxidised. A small repeat has no widely spaced misfit dislocations, and fixes the crystals' orientation and strain."}, "layers_in_r²SCAN": {"lower Rh": {"crystal": "fcc", "surface_cells": 11, "principal_strains_in_the_plane_percent": [0.2, 0.1], "strain_along_the_normal_percent": -0.1}, "Ta": {"crystal": "bcc", "surface_cells": 9, "principal_strains_in_the_plane_percent": [-0.3, -0.4], "height_from_its_lowest_atom_to_its_highest_A": 7.07, "mean_and_largest_distance_of_an_atom_from_its_crystal's_site_A": [0.07, 0.15], "least_angle_between_its_closest_rows_and_those_of_the_crystal_below_deg": 5}, "upper Rh": {"crystal": "fcc", "surface_cells": 11, "principal_strains_in_the_plane_percent": [0.2, 0.1], "strain_along_the_normal_percent": -0.1, "least_angle_between_its_closest_rows_and_those_of_the_crystal_below_deg": 5, "orientation": "the lower lead's"}, "atoms_added_to_the_lower_and_the_upper_lead's_perfect_face": [0, 0]}, "resistance": {"by_method": {"r²SCAN": {"specific_resistance_fOhm_m2": 1.49, "conductance_per_fOhm_m2": 0.5133, "perfect_crystal's_ballistic_conductance_per_fOhm_m2": 2.2, "percent_of_channels_reflected": 76.7, "change_in_the_resistance_on_every_other_k_point_percent": 1.7}, "PBEsol": {"specific_resistance_fOhm_m2": 1.41, "conductance_per_fOhm_m2": 0.535, "perfect_crystal's_ballistic_conductance_per_fOhm_m2": 2.2, "percent_of_channels_reflected": 75.6, "change_in_the_resistance_on_every_other_k_point_percent": 3.8}, "LAK": {"specific_resistance_fOhm_m2": 1.57, "conductance_per_fOhm_m2": 0.4942, "perfect_crystal's_ballistic_conductance_per_fOhm_m2": 2.23, "percent_of_channels_reflected": 77.8, "change_in_the_resistance_on_every_other_k_point_percent": 2.4}}, "range_across_methods_as_percent_of_their_mean": 10.8, "what_it_adds_to_a_via_of_10_by_10_nm_in_r²SCAN_ohm": 14.9}, "adhesion": {"Ta | upper Rh": {"work_of_adhesion_J_m2": {"r²SCAN": 5.61, "PBEsol": 5.74, "RPBE": 4.79}, "work_functions_of_the_parted_faces_in_r²SCAN_eV": {"lower half": 4.86, "upper half": 5.13}}}, "with_copper_for_comparison": {"Cu(111) | 4 atomic planes of Ta(110) | Cu(111)": {"specific_resistance_fOhm_m2": {"r²SCAN": 1.41, "PBEsol": 1.27, "LAK": 1.63}, "work_of_adhesion_J_m2": {"r²SCAN": 3.49, "PBEsol": 3.61, "RPBE": 2.76}}}, "bonds_and_charges_in_r²SCAN": {"lower Rh | Ta": {"spacing_of_the_two_first_layers_A": 2.21, "their_ranges_of_heights_A": [0.16, 0.06], "pairs_of_the_two_materials": {"Rh-Ta": {"shortest_A": 2.58, "within_3.44_A": {"per_nm2": 44.9, "mean_A": 2.81}}}, "atoms_at_the_interface": {"lower Rh": {"Rh": {"atoms": 11, "mean_bader_charge_e": -0.39, "mean_hirshfeld_moment_muB": -0.01}}, "Ta": {"Ta": {"atoms": 9, "mean_bader_charge_e": 0.46, "mean_hirshfeld_moment_muB": 0.0}}}}, "Ta | upper Rh": {"spacing_of_the_two_first_layers_A": 2.21, "their_ranges_of_heights_A": [0.06, 0.16], "pairs_of_the_two_materials": {"Ta-Rh": {"shortest_A": 2.59, "within_3.44_A": {"per_nm2": 44.9, "mean_A": 2.81}}}, "atoms_at_the_interface": {"Ta": {"Ta": {"atoms": 9, "mean_bader_charge_e": 0.46, "mean_hirshfeld_moment_muB": 0.0}}, "upper Rh": {"Rh": {"atoms": 11, "mean_bader_charge_e": -0.39, "mean_hirshfeld_moment_muB": -0.01}}}}, "the leads' deeper relaxed planes": {"lower Rh": {"Rh": {"atoms": 22, "mean_bader_charge_e": 0.0, "mean_hirshfeld_moment_muB": -0.07}}, "upper Rh": {"Rh": {"atoms": 22, "mean_bader_charge_e": 0.0, "mean_hirshfeld_moment_muB": -0.07}}}, "net_bader_charge_e_per_nm2": {"lower Rh": -6.3, "Ta": 12.7, "upper Rh": -6.3}}, "notes": ["r²SCAN found moments of up to 0.3 μB in the stack, 0.3 μB in the lower half and 0.4 μB in the upper half, counting the slab's far faces. The other methods' single points lost them, so those moments may be an artefact of r²SCAN."], "structure": {"about": "The relaxed slab. Its first 22 atoms and its next 22 are perfect crystal, which the lower and the upper lead continue.", "cell_A": [[4.6611, 0.0, 0.0], [-2.3306, 14.8112, 0.0], [0.0, 0.0, 42.0]], "atoms_A": [["Rh", 1.555, 5.386, 8.692], ["Rh", 1.555, 8.079, 8.692], ["Rh", 1.555, 10.772, 8.692], ["Rh", 1.555, 13.465, 8.692], ["Rh", 3.885, 1.346, 8.692], ["Rh", 3.885, 4.039, 8.692], ["Rh", -0.776, 6.732, 8.692], ["Rh", -0.776, 9.425, 8.692], ["Rh", -0.776, 12.118, 8.692], ["Rh", 1.555, 0.0, 8.692], ["Rh", 1.555, 2.693, 8.692], ["Rh", 0.778, 6.732, 6.5], ["Rh", 0.778, 9.425, 6.5], ["Rh", 0.778, 12.118, 6.5], ["Rh", 3.109, 0.0, 6.5], ["Rh", 3.109, 2.693, 6.5], ["Rh", 3.109, 5.386, 6.5], ["Rh", 3.109, 8.079, 6.5], ["Rh", -1.552, 10.772, 6.5], ["Rh", -1.552, 13.465, 6.5], ["Rh", 0.778, 1.346, 6.5], ["Rh", 0.778, 4.039, 6.5], ["Rh", 1.55, 13.38, 33.358], ["Rh", 3.881, 1.262, 33.358], ["Rh", 3.881, 3.955, 33.358], ["Rh", -0.78, 6.648, 33.358], ["Rh", -0.78, 9.341, 33.358], ["Rh", -0.78, 12.034, 33.358], ["Rh", -0.78, 14.727, 33.358], ["Rh", 1.55, 2.608, 33.358], ["Rh", 1.55, 5.301, 33.358], ["Rh", 1.55, 7.994, 33.358], ["Rh", 1.55, 10.687, 33.358], ["Rh", 2.327, 12.034, 35.551], ["Rh", 2.327, 14.727, 35.551], ["Rh", -0.004, 2.608, 35.551], ["Rh", -0.004, 5.301, 35.551], ["Rh", -0.004, 7.994, 35.551], ["Rh", -0.004, 10.687, 35.551], ["Rh", -0.004, 13.38, 35.551], ["Rh", 2.327, 1.262, 35.551], ["Rh", 2.327, 3.955, 35.551], ["Rh", 2.327, 6.648, 35.551], ["Rh", 2.327, 9.341, 35.551], ["Rh", 3.764, 1.323, 15.337], ["Rh", 3.757, 4.065, 15.352], ["Rh", -0.787, 6.767, 15.221], ["Rh", -0.684, 9.431, 15.367], ["Rh", -0.703, 12.101, 15.304], ["Rh", -0.845, 14.786, 15.255], ["Rh", 1.416, 2.692, 15.374], ["Rh", 1.468, 5.42, 15.279], ["Rh", 1.615, 8.11, 15.276], ["Rh", 1.65, 10.774, 15.38], ["Rh", 1.565, 13.435, 15.224], ["Rh", 3.076, 2.696, 13.071], ["Rh", 3.084, 5.374, 13.038], ["Rh", 3.133, 8.078, 13.032], ["Rh", -1.508, 10.775, 13.064], ["Rh", -1.546, 13.476, 13.024], ["Rh", 0.746, 1.36, 13.053], ["Rh", 0.745, 4.033, 13.06], ["Rh", 0.777, 6.725, 13.024], ["Rh", 0.82, 9.428, 13.058], ["Rh", 0.808, 12.124, 13.039], ["Rh", 3.089, 0.016, 13.032], ["Rh", 2.319, 4.039, 10.858], ["Rh", 2.334, 6.738, 10.844], ["Rh", 2.346, 9.43, 10.856], ["Rh", 2.344, 12.112, 10.849], ["Rh", -0.003, -0.001, 10.846], ["Rh", -0.013, 2.694, 10.861], ["Rh", -0.006, 5.387, 10.849], ["Rh", 0.011, 8.087, 10.847], ["Rh", 0.017, 10.77, 10.857], ["Rh", 0.007, 13.459, 10.843], ["Rh", 2.32, 1.349, 10.855], ["Ta", 2.639, 12.532, 17.512], ["Ta", 0.251, 10.883, 17.551], ["Ta", 2.591, 9.242, 17.544], ["Ta", 0.334, 7.588, 17.5], ["Ta", 2.77, 5.927, 17.495], ["Ta", 0.517, 4.282, 17.527], ["Ta", 2.87, 2.662, 17.54], ["Ta", 0.501, 1.037, 17.519], ["Ta", 0.412, 14.195, 17.49], ["Ta", -1.936, 14.177, 19.86], ["Ta", 0.369, 12.541, 19.866], ["Ta", 2.682, 10.891, 19.874], ["Ta", 0.354, 9.23, 19.872], ["Ta", 2.706, 7.583, 19.865], ["Ta", 0.402, 5.949, 19.864], ["Ta", 2.756, 4.309, 19.876], ["Ta", 0.433, 2.658, 19.881], ["Ta", 2.75, 1.007, 19.869], ["Ta", 0.352, 1.004, 22.177], ["Ta", 0.375, 14.175, 22.188], ["Ta", -1.929, 12.541, 22.187], ["Ta", 0.423, 10.895, 22.178], ["Ta", 2.758, 9.235, 22.175], ["Ta", 0.41, 7.585, 22.185], ["Ta", 2.716, 5.948, 22.193], ["Ta", 0.36, 4.307, 22.185], ["Ta", 2.676, 2.656, 22.173], ["Ta", 0.239, 2.65, 24.512], ["Ta", 2.59, 1.031, 24.524], ["Ta", -1.995, 14.197, 24.557], ["Ta", 0.44, 12.536, 24.553], ["Ta", 2.847, 10.882, 24.508], ["Ta", 0.528, 9.243, 24.499], ["Ta", 2.805, 7.596, 24.536], ["Ta", 0.372, 5.933, 24.563], ["Ta", 2.61, 4.278, 24.535], ["Rh", 1.69, 2.61, 26.679], ["Rh", 1.618, 5.326, 26.801], ["Rh", 1.477, 8.009, 26.741], ["Rh", 1.46, 10.682, 26.685], ["Rh", 1.566, 13.347, 26.831], ["Rh", 4.012, 1.238, 26.698], ["Rh", 4.002, 3.979, 26.717], ["Rh", -0.793, 6.678, 26.826], ["Rh", -0.874, 9.339, 26.671], ["Rh", -0.837, 12.003, 26.779], ["Rh", -0.69, 14.694, 26.77], ["Rh", 2.36, 1.268, 28.991], ["Rh", 2.359, 3.941, 29.0], ["Rh", 2.32, 6.637, 29.027], ["Rh", 2.283, 9.338, 28.986], ["Rh", 2.304, 12.035, 29.02], ["Rh", -2.308, 14.739, 29.013], ["Rh", 0.03, 2.605, 28.981], ["Rh", 0.016, 5.286, 29.02], ["Rh", -0.034, 7.989, 29.011], ["Rh", -0.044, 10.685, 28.994], ["Rh", -0.001, 13.388, 29.027], ["Rh", 0.781, 14.726, 31.202], ["Rh", 3.118, 2.607, 31.19], ["Rh", 3.108, 5.302, 31.205], ["Rh", 3.091, 8.001, 31.201], ["Rh", -1.572, 10.682, 31.195], ["Rh", -1.559, 13.375, 31.207], ["Rh", 0.786, 1.262, 31.193], ["Rh", 0.785, 3.953, 31.197], ["Rh", 0.768, 6.654, 31.207], ["Rh", 0.758, 9.342, 31.193], ["Rh", 0.764, 12.025, 31.204]]}, "run_times": ["r²SCAN relaxation of a bulk crystal, in our DFT code, 2 runs (1 atoms): 4 to 5 s each on 8 vCPUs (AMD EPYC).", "r²SCAN relaxation of the bulk crystals on their common plane lattice, in our DFT code (1 atoms): 33 s on 16 vCPUs (AMD EPYC).", "search for the stack's forms with the learned potentials PET-MAD-XS and PET-MAD, 2 runs (146 atoms): 383 to 511 s each on 16 vCPUs (AMD EPYC, Intel Xeon).", "r²SCAN relaxation of the stack, in our DFT code, 3 runs (144 to 146 atoms): 33 to 45 s each on one H200.", "r²SCAN single point of a strained bulk crystal, in our DFT code (1 atoms): 25 s on 16 vCPUs (AMD EPYC).", "r²SCAN single point, in our DFT code, 3 runs (55 to 146 atoms): 98 to 306 s each on one H200.", "r²SCAN relaxation of one of the parted halves, in our DFT code, 2 runs (55 to 91 atoms): 15 to 17 s each on one H200.", "PBEsol relaxation of a bulk crystal, in our DFT code (1 atoms): 9 s on 8 vCPUs (AMD EPYC).", "PBEsol single point, in our DFT code, 3 runs (55 to 146 atoms): 15 to 45 s each on one H200.", "RPBE relaxation of a bulk crystal, in our DFT code (1 atoms): 6 s on 8 vCPUs (AMD EPYC).", "RPBE single point, in our DFT code, 3 runs (55 to 146 atoms): 21 to 48 s each on one H200.", "r²SCAN transmission in our DFT code (256 atoms): 196 s on one H200.", "PBEsol transmission in our DFT code (256 atoms): 159 s on one H200.", "LAK transmission in our DFT code (256 atoms): 228 s on one H200."]}